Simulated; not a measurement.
{"formula": "BaSO4", "space_group": "P2_1/c", "property": "elastic stiffness", "method": {"name": "r²SCAN, from the stresses under strains of about 1% with the atoms relaxed, at 0 K", "program": "dft", "known_error": "In our tests of r²SCAN on semiconductors and insulators without moments, the bulk modulus was typically 6% from the measured one (167 crystals), and the shear modulus 4%, mostly too high (57)."}, "notes": ["The constants are the independent ones, in Voigt's notation, with x along a and y in the plane of a and b.", "The first three moduli are a polycrystal's, as Hill's means of Reuss's and Voigt's bounds, and they give the sound speeds and the Debye temperature. The hydrostatic bulk modulus is a single crystal's, in the limit of zero pressure. The minimum conductivity is Cahill's estimate of what vibrations alone would carry in the same solid fully disordered, at high temperature, and isn't the crystal's.", "An elastically stable crystal can still have unstable vibrations.", "The remaining notes are on the crystal's structure and ground state.", "The gap in r²SCAN is typically 20 to 30% too narrow, by our tests."], "structure": {"cell": {"a": 6.929, "b": 7.49, "c": 8.909, "beta": 127.6}, "sites": [["Ba", "4e", 0.1837, 0.166, 0.2824], ["S", "4e", 0.2951, 0.6729, 0.1885], ["O", "4e", 0.1184, 0.6765, 0.6239], ["O", "4e", 0.2116, 0.5243, 0.2447], ["O", "4e", 0.2991, 0.6226, 0.0294], ["O", "4e", 0.4567, 0.229, 0.151]], "relaxed_in": "r²SCAN", "starting_structure": "a calculated one from the Alexandria database"}, "values": {"bulk_modulus_GPa": 57.8, "shear_modulus_GPa": 25.0, "young_modulus_GPa": 65.5, "poisson_ratio": 0.31, "elastically_stable": true, "elastic_constants_GPa": {"C11": 129, "C12": 33.0, "C13": 30.8, "C22": 104, "C23": 36.3, "C33": 96.2, "C44": 20.9, "C55": 16.7, "C66": 20.8, "C15": -1.5, "C25": -0.6, "C35": -9.8, "C46": -1.7}, "density_g_per_cm3": 4.23, "hydrostatic_bulk_modulus_GPa": 56.9, "bulk_modulus_bounds_GPa": [56.9, 58.8], "shear_modulus_bounds_GPa": [23.1, 26.9], "universal_anisotropy_index": 0.87, "bulk_over_shear_modulus": 2.31, "young_moduli_along_x_y_z_GPa": [114, 85.6, 75.1], "linear_compressibilities_along_x_y_z_per_TPa": [4.63, 5.66, 7.28], "longitudinal_sound_speed_km_per_s": 4.64, "transverse_sound_speed_km_per_s": 2.43, "mean_sound_speed_km_per_s": 2.72, "debye_temperature_K": 326, "minimum_lattice_thermal_conductivity_W_per_m_K": 0.86}, "measured": ["Measured on BaSO4 (barite, Pnma): Poisson's ratio 0.33 (isotropic polycrystalline average).", "Measured on BaSO4 (barite, Pnma): Poisson's ratio 0.31 (isotropic polycrystalline average).", "Measured on BaSO4 (barite, Pnma): Poisson's ratio 0.31.", "Measured on BaSO4 (barite, Pnma): Young's modulus 57.8 GPa (polycrystal, natural massive barite).", "Measured on BaSO4 (barite-type orthorhombic, Pnma): bulk modulus 58.5 GPa (powder, high-pressure x-ray diffraction).", "Measured on BaSO4 (barite, Pnma): bulk modulus 53 GPa (isotropic polycrystalline average).", "Measured on BaSO4 (barite, Pnma): bulk modulus 58.9 GPa (isotropic polycrystal average).", "Measured on BaSO4 (barite, Pnma): density 4.499 g/cm³ (288 K).", "Measured on BaSO4 (barite, Pnma): density 4.48 g/cm³ (299 K, X-ray).", "Measured on BaSO4 (orthorhombic, Pnma): density 4.5 g/cm³ (298 K).", "Measured on BaSO4 (barite, Pnma): longitudinal speed of sound 4340 m/s (isotropic average, natural mineral).", "Measured on BaSO4 (barite, Pnma): longitudinal speed of sound 4.29 km/s.", "Measured on BaSO4 (barite, Pnma): longitudinal speed of sound 4.29 km/s (isotropic polycrystal average).", "Measured on BaSO4 (Pnma): shear modulus 22.8 GPa (295 K, Voigt-Reuss-Hill average of measured elastic constants).", "Measured on BaSO4 (barite, Pnma): shear modulus 22.8 GPa.", "Measured on BaSO4 (barite, Pnma): shear modulus 23.8 GPa (isotropic polycrystalline average).", "Measured on BaSO4 (barite, Pnma): transverse speed of sound 2260 m/s (isotropic average, natural mineral).", "Measured on BaSO4 (barite, Pnma): transverse speed of sound 2.22 km/s (isotropic polycrystal average).", "Measured on BaSO4 (barite, Pnma): transverse speed of sound 2.27 km/s."], "ground_state": {"method": "r²SCAN", "program": "dft", "energy_above_hull_meV_per_atom": 22, "magnetic_order": "none"}, "notes_on_the_results": {"notes": ["The remaining notes are on the crystal's structure and ground state.", "The crystal lies 22 meV per atom above another structure of this formula, a measured one (COD 8107510) in space group Pnma."]}, "run_times": {"this_property": ["r²SCAN relaxation in a fixed cell for the elastic constants, 9 runs (24 atoms, 60 k-points): from 19 s (5 steps) to 53 s (6 steps) on 16 vCPUs (Intel Xeon), summing to 4.4 min."]}}